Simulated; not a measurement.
{"formula": "K2AuSbBr6", "space_group": "P1", "property": "Bader charges", "method": {"name": "r²SCAN+rVV10, with Bader's analysis of the density", "program": "our DFT code", "known_error": "In our tests on over 100 crystals, our DFT code's and VASP's mean charges of an element differed by 0.01 e in the median, and by about 0.3 e at most, in perchlorates, where our DFT code's match a calculation with all the electrons."}, "notes": ["Sites are numbered by element in the order of the structure's list, and are given only where an element's atoms differ by 0.05 e or more.", "A Bader charge is not an oxidation state: in a salt it's usually smaller, and in an alloy it also counts how the atoms share the space.", "Our own script averages the atoms' charges, and gives any maximum of the density on a bond between two like atoms of a non-metal or metalloid to those atoms.", "The values leave out spin–orbit coupling.", "The remaining notes are on the crystal's structure and ground state.", "In our tests on compounds of Rh, Ir, Pd, Pt or Au with oxygen or a halogen, the gap in r²SCAN+rVV10 was typically 30 to 50% narrower than HSE06's, which may itself be too wide.", "With spin–orbit coupling a gap in r²SCAN+rVV10 is usually too narrow, so it needn't be nearer the real one than the gap without."], "caution": "The crystal's structure or ground state is in some doubt; see the notes after the results.", "values": {"mean_charges_e": {"K": 0.86, "Au": 0.17, "Sb": 1.4, "Br": -0.55}, "charges_of_unlike_sites_e": {"Br1": -0.63, "Br2": -0.63, "Br3": -0.57, "Br4": -0.45, "Br5": -0.57, "Br6": -0.45}, "mean_basin_volumes_Å3": {"K": 23.1, "Au": 30.9, "Sb": 20.9, "Br": 39.6}}, "structure": {"cell": {"a": 7.855, "b": 7.8, "c": 7.711, "alpha": 59.28, "beta": 90.57, "gamma": 61.73}, "sites": [["K", "1a", 0, 0, 0], ["K", "1a", 0.4589, 0.0542, 0.3723], ["Au", "1a", 0.2204, 0.6146, 0.826], ["Sb", "1a", 0.6868, 0.5873, 0.1514], ["Br", "1a", 0.0191, 0.1139, 0.3504], ["Br", "1a", 0.3747, 0.0748, 0.9233], ["Br", "1a", 0.4557, 0.4772, 0.3775], ["Br", "1a", 0.5627, 0.5101, 0.8276], ["Br", "1a", 0.88, 0.6185, 0.407], ["Br", "1a", 0.868, 0.7722, 0.8098]], "relaxed_in": "r²SCAN+rVV10", "starting_structure": "a calculated one from the Alexandria database"}, "ground_state": {"method": "r²SCAN+rVV10", "program": "our DFT code", "energy_above_hull_meV_per_atom": 66, "magnetic_order": "none"}, "notes_on_the_results": {"notes": ["The remaining notes are on the crystal's structure and ground state.", "The crystal's relaxation moved far from the starting structure."]}, "run_times": {"this_property": ["Our DFT code, r²SCAN+rVV10 single point with Bader charges (10 atoms, 5×5×5 k-mesh): 21 s on 16 vCPUs (Intel Xeon)."]}}